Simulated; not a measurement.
{"formula": "SiP2O7", "space_group": "Pa-3", "property": "relaxed structure and ground state", "method": {"name": "AM05", "program": "VASP 6.6.1", "in_general": "The crystal is relaxed with density functional theory in VASP, a plane-wave PAW code, using AM05, a GGA functional, with spin. DFT starts from a learned potential's guess (PET-MAD or PET-OMat) where that lies near the starting structure, and from the starting structure too where the guess goes far. A few collinear magnetic orders are tried wherever a moment survives, and the relaxation keeps the starting symmetry unless such an order lowers it. All this is at 0 K, for perfectly ordered crystals, without zero-point energy, spin–orbit coupling, a Hubbard U or long-range dispersion forces. VASP gives the energies, forces and stresses, and our own optimiser moves the atoms and the cell, with the stress corrected for the finite cutoff.", "caveats": ["This is the small average cell, with straight P–O–P links. The real cubic crystal has a cell 27 times as large, in which most are bent."]}, "values": {"volume_Å3_per_atom": 11.44, "density_g_per_cm3": 2.93, "band_gap_eV": 5.72, "least_direct_gap_eV": 5.72, "magnetic_order": "none"}, "structure": {"cell": {"a": 7.706}, "sites": [["Si", "4a", 0, 0, 0], ["P", "8c", 0.381, 0.381, 0.381], ["O", "4b", 0.5, 0.5, 0.5], ["O", "24d", 0.0609, 0.6951, 0.399]], "relaxed_in": "AM05", "starting_structure": "a calculated one from the Materials Project", "before_relaxation": {"space_group": "Pa-3", "cell": {"a": 7.734}, "sites": [["Si", "4a", 0, 0, 0], ["P", "8c", 0.381, 0.381, 0.381], ["O", "4b", 0.5, 0.5, 0.5], ["O", "24d", 0.0609, 0.6952, 0.3988]]}}, "notes_on_the_results": {"notes": ["Relaxed SiP₂O₇: space group Pa-3, 40 atoms in the primitive cell, 11.44 Å³ per atom, 2.93 g/cm³", "Neighbours: Si has 6 O at 1.76 Å [SiO₆ octahedron]. P has 4 O (3 at 1.51 and 1 at 1.59 Å). O1 has 2 P at 1.59 Å (180° apart). O2 has 1 P at 1.51 Å and 1 Si at 1.76 Å (P–O–Si 159°).", "Elemental O couldn't be calculated in AM05, so there is no formation energy.", "Magnetism: no moments survive from a start with parallel spins.", "Band gap (AM05): 5.72 eV, direct, at Γ."]}, "run_times": {"this_calculation": ["The learned potential PET-MAD, first guess at the structure, which DFT may not use (40 atoms): 16 s on 4 vCPUs (AMD EPYC).", "VASP, AM05 single point, 2 runs (40 atoms): 89 s (54 k-points) and 91 s (3×3×3 k-mesh, spin-polarised, light settings) on 32 vCPUs.", "The learned potential PET-OMat, finite-difference Hessian to precondition DFT's relaxation (40 atoms): 11 s on 4 vCPUs (AMD EPYC).", "VASP, AM05 relaxation (40 atoms, 3×3×3 k-mesh, 3 steps): 2.5 min on 32 vCPUs (AMD EPYC).", "VASP, AM05 single point with band energies (40 atoms, 3×3×3 k-mesh, bands at 24 k-points): 2.3 min on 32 vCPUs (Intel Xeon).", "Together these used 4.2 vCPU-hours."]}}